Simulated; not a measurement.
{"material": "amorphous Ge₂₃Se₄₂Te₃₅", "nominal_atomic_percent": {"Ge": 23.0, "Se": 42.0, "Te": 35.0}, "how_its_cells_were_made": "A learned potential (a NEP) cooled 6 melts of about 100 atoms (starting temperature 1200 K) at 0.7 K/ps, under 0.3 GPa, and another, PET-MAD, annealed them. VASP, in r²SCAN+rVV10 without spin, then relaxed each glass's atoms and volume at 0 K. The melts were cooled under a load, which was chosen to bring six trial glasses near their measured densities. So fast a quench leaves more disorder than a real glass has, and the composition may really crystallise or unmix.", "cell": "Number 5 of 6. One cell's values scatter about the glass's.", "atoms_in_the_cell": {"Ge": 23, "Se": 42, "Te": 35}, "structure": {"method": "A learned potential's quench, last relaxed in r²SCAN+rVV10 by our DFT code.", "cubic_cell_side_angstrom": 14.854, "positions_angstrom": {"Ge": [[7.22, 2.33, 11.46], [12.12, 6.46, 2.84], [1.94, 1.45, 2.34], [3.76, 3.08, 9.91], [0.55, 8.64, 6.45], [0.14, 2.03, 13.99], [9.98, 11.61, 0.09], [4.47, 11.57, 8.34], [6.8, 5.1, 13.99], [1.49, 9.78, 9.17], [7.26, 13.29, 7.25], [0.65, 7.4, 3.75], [6.76, 5.38, 5.01], [3.78, 2.84, 14.14], [7.03, 10.85, 1.66], [3.56, 10.5, 0.79], [11.82, 3.87, 9.91], [8.81, 5.02, 2.06], [12.63, 11.53, 13.35], [9.81, 3.65, 3.85], [3.09, 4.5, 4.09], [4.14, 2.44, 6.4], [4.41, 13.6, 1.66]], "Se": [[11.47, 9.78, 14.5], [4.47, 5.2, 14.12], [1.67, 3.63, 13.18], [7.27, 6.58, 3.04], [0.4, 1.27, 4.14], [8.87, 9.91, 2.83], [8.29, 0.46, 12.48], [2.03, 3.81, 2.07], [2.58, 12.18, 2.16], [14.59, 12.08, 14.58], [2.67, 8.55, 7.51], [10.92, 13.2, 13.43], [5.57, 6.76, 6.49], [14.33, 6.67, 1.83], [7.66, 3.49, 0.68], [5.51, 3.16, 8.24], [9.96, 11.37, 6.0], [7.71, 4.6, 11.84], [5.26, 9.33, 1.95], [14.15, 9.53, 8.24], [4.41, 11.64, 5.98], [6.51, 13.02, 2.61], [0.48, 9.71, 4.31], [7.77, 11.04, 14.25], [14.07, 0.62, 12.29], [10.62, 1.83, 10.35], [13.25, 3.09, 0.39], [5.36, 9.42, 8.92], [4.55, 11.29, 13.6], [2.17, 3.86, 6.18], [4.27, 0.9, 2.56], [12.92, 4.24, 11.96], [11.59, 8.34, 4.2], [14.69, 6.45, 5.78], [2.07, 8.77, 0.17], [2.31, 12.05, 9.23], [5.92, 13.24, 9.22], [4.87, 1.82, 11.67], [10.56, 5.85, 9.3], [5.3, 3.46, 4.32], [1.16, 0.31, 0.44], [6.48, 0.21, 5.81]], "Te": [[12.34, 4.12, 3.92], [7.62, 7.57, 14.19], [7.09, 11.17, 5.78], [9.79, 13.29, 7.68], [1.67, 1.62, 9.24], [14.38, 13.75, 3.97], [10.61, 6.28, 0.69], [10.1, 12.22, 2.62], [10.73, 9.95, 10.21], [10.26, 0.45, 1.15], [11.42, 7.37, 6.58], [3.97, 14.66, 6.15], [0.71, 5.84, 9.82], [3.24, 7.02, 3.64], [13.38, 3.55, 7.82], [8.78, 4.26, 6.14], [13.17, 11.04, 10.9], [1.85, 9.29, 11.68], [7.61, 14.74, 0.0], [7.36, 6.55, 8.3], [6.64, 10.07, 11.02], [8.99, 8.62, 7.19], [8.34, 1.94, 9.12], [0.71, 12.94, 6.29], [12.43, 1.19, 6.81], [10.41, 7.49, 11.33], [14.6, 9.7, 0.72], [4.56, 13.87, 13.93], [14.83, 7.28, 12.04], [3.4, 5.65, 10.14], [13.69, 14.03, 8.13], [1.47, 14.76, 11.36], [9.26, 1.16, 3.63], [5.37, 8.19, 12.62], [11.46, 2.65, 13.49]]}}, "density": {"method": "The volume that VASP's r²SCAN+rVV10 gave after the learned potential's quench.", "known_error": "It was about 4% under the measured density in 32 chalcogenide glasses and films.", "g_per_cm3": 4.79}, "thermal_conductivity": {"method": "Calculated by the harmonic theory of Allen and Feldman, in r²SCAN+rVV10 without spin, by our plane-wave PAW DFT code. That relaxed the cell's atoms again at its volume, to 0.003 eV/Å, and found its force constants by perturbation theory, at 300 eV and Γ. They were interpolated to 4×4×4 wavevectors, with the long-ranged forces of the Born charges. A mode's diffusivity sums its couplings to the others by the heat flux, and we gave that sum's delta function a Gaussian's standard deviation of 0.33 meV, which is four spacings of the lower half of the modes. The modes have Bose–Einstein statistics, and the structure is frozen at every temperature. Anharmonicity, the long free paths of sound waves, any electrons' heat and a film's interfaces are left out.", "known_error": "It usually reads low, and it failed its check on changes. For about 35 chalcogenide glasses and films at room temperature, it gave a median of about 0.75 of the measured value, and 0.6 to 1.15 for eight in ten. Most bulk selenides read about 0.7, as did Ge₂Sb₂Te₅, the best-measured film, while one laboratory's films and two Te-rich glasses mostly read high. It followed the changes among bulk Ge–Ga–Se glasses, but among like tellurides it did worse than assuming none. Other temperatures are unchecked, and many such glasses soften or crystallise below 600 K.", "at_300_k_w_per_m_k": 0.121, "along_x_y_and_z_at_300_k_w_per_m_k": [0.131, 0.116, 0.115], "by_temperature_w_per_m_k": {"100 K": 0.111, "150 K": 0.116, "200 K": 0.119, "250 K": 0.12, "300 K": 0.121, "400 K": 0.121, "500 K": 0.122, "600 K": 0.122}}, "dielectric_response": {"method": "Perturbation theory in r²SCAN+rVV10 by our DFT code, on one shifted k-point, with the ions' part from the harmonic modes at Γ. One soft mode can dominate that part in a cell.", "known_error": "These weren't checked against measurements, and defect levels in a quenched cell's gap can inflate them. In 99 chalcogenide cells the electronic constant was a median 6% above that of a method in VASP, and the static one 9%.", "electronic_dielectric_constant": 9.24, "static_dielectric_constant": 14.1, "mean_born_charges_e": {"Ge": 2.33, "Se": -1.37, "Te": 0.11}}, "run_times": ["r²SCAN+rVV10 relaxation, perturbation theory with a field and Allen–Feldman sums in our DFT code (100 atoms): 2,990 s on 16 vCPUs (AMD EPYC)."]}